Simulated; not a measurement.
{"formula": "NaBa3SbO6", "space_group": "R-3c", "property": "infrared spectrum", "method": {"name": "r²SCAN, from the harmonic vibrations at Γ and the Born charges", "program": "dft", "known_error": "In our tests of r²SCAN on 200 measured infrared and Raman lines of 41 crystals, half of the frequencies were within 1.6% and nine in ten within 7%, soft ones worst, but no intensity was compared with a measurement."}, "notes": ["By symmetry, the optical modes are 4A1g + 10Eg, seen in Raman spectra alone; 6A2u + 11Eu, seen in infrared spectra alone; and 5A1u + 6A2g, seen in neither.", "Only a few kinds of bond are examined in naming a mode's motion, so it may also stretch others.", "The lines are at their harmonic, transverse frequencies. Stability away from Γ wasn't calculated. Intensities are areas, averaged over directions and for a mole of the formula as it's written. A relative one has the largest as 100, and is null where symmetry forbids the line. Brackets give the direction of the field that is absorbed. Only the main shares of the kinetic energy are given.", "The values leave out spin–orbit coupling.", "The remaining notes are on the crystal's structure and ground state.", "The gap in r²SCAN is typically 20 to 30% too narrow, by our tests."], "structure": {"cell": {"a": 10.283, "c": 11.958}, "sites": [["Na", "6a", 0, 0, 0.25], ["Ba", "18e", 0.3502, 0, 0.25], ["Sb", "6b", 0, 0, 0], ["O", "36f", 0.0176, 0.1677, 0.4012]], "relaxed_in": "r²SCAN", "starting_structure": "a calculated one from the Materials Project"}, "values": {"infrared_active_lines": 17, "strongest_line_cm-1": 334, "its_intensity_km_per_mol": 1913, "total_intensity_km_per_mol": 6993, "highest_polar_longitudinal_frequency_cm-1": 604, "lines": [{"frequency_cm-1": 80, "symmetry": "Eu (⊥ c)", "relative_intensity": 0, "raman_active": false, "kinetic_energy": "Ba 98%"}, {"frequency_cm-1": 85, "symmetry": "A1g", "relative_intensity": null, "raman_active": true, "kinetic_energy": "Ba 100%"}, {"frequency_cm-1": 85, "symmetry": "A2u (∥ c)", "relative_intensity": 1, "raman_active": false, "kinetic_energy": "Ba 82%"}, {"frequency_cm-1": 89, "symmetry": "A2g", "relative_intensity": null, "raman_active": false, "kinetic_energy": "Ba 99%"}, {"frequency_cm-1": 94, "symmetry": "Eg", "relative_intensity": null, "raman_active": true, "kinetic_energy": "Ba 96%"}, {"frequency_cm-1": 110, "symmetry": "A1u", "relative_intensity": null, "raman_active": false, "kinetic_energy": "Ba 84%"}, {"frequency_cm-1": 112, "symmetry": "Eg", "relative_intensity": null, "raman_active": true, "kinetic_energy": "Ba 84%"}, {"frequency_cm-1": 113, "symmetry": "Eu (⊥ c)", "relative_intensity": 6, "raman_active": false, "kinetic_energy": "Ba 71%, Sb 21%"}, {"frequency_cm-1": 124, "symmetry": "Eg", "relative_intensity": null, "raman_active": true, "kinetic_energy": "Ba 90%"}, {"frequency_cm-1": 125, "symmetry": "A2u (∥ c)", "relative_intensity": 10, "raman_active": false, "kinetic_energy": "Ba 53%, Sb 26%"}, {"frequency_cm-1": 140, "symmetry": "A2g", "relative_intensity": null, "raman_active": false, "kinetic_energy": "Ba 97%"}, {"frequency_cm-1": 153, "symmetry": "A2g", "relative_intensity": null, "raman_active": false, "kinetic_energy": "O 99%", "motion": "turns SbO₆ groups"}, {"frequency_cm-1": 155, "symmetry": "Eu (⊥ c)", "relative_intensity": 29, "raman_active": false, "kinetic_energy": "Sb 53%, O 32%", "motion": "shifts SbO₆ groups"}, {"frequency_cm-1": 161, "symmetry": "A1u", "relative_intensity": null, "raman_active": false, "kinetic_energy": "Sb 57%, O 29%", "motion": "shifts SbO₆ groups"}, {"frequency_cm-1": 163, "symmetry": "Eu (⊥ c)", "relative_intensity": 31, "raman_active": false, "kinetic_energy": "Ba 39%, O 29%, Sb 18%"}, {"frequency_cm-1": 179, "symmetry": "Eg", "relative_intensity": null, "raman_active": true, "kinetic_energy": "Na 49%, O 26%, Ba 25%"}, {"frequency_cm-1": 183, "symmetry": "A1g", "relative_intensity": null, "raman_active": true, "kinetic_energy": "O 100%", "motion": "turns SbO₆ groups"}, {"frequency_cm-1": 185, "symmetry": "Eu (⊥ c)", "relative_intensity": 2, "raman_active": false, "kinetic_energy": "Na 78%"}, {"frequency_cm-1": 199, "symmetry": "Eg", "relative_intensity": null, "raman_active": true, "kinetic_energy": "O 90%", "motion": "turns SbO₆ groups"}, {"frequency_cm-1": 213, "symmetry": "Eg", "relative_intensity": null, "raman_active": true, "kinetic_energy": "O 72%, Na 26%", "motion": "turns SbO₆ groups"}, {"frequency_cm-1": 236, "symmetry": "A2u (∥ c)", "relative_intensity": 0, "raman_active": false, "kinetic_energy": "O 99%", "motion": "bends SbO₆ groups"}, {"frequency_cm-1": 267, "symmetry": "A2g", "relative_intensity": null, "raman_active": false, "kinetic_energy": "Na 97%"}, {"frequency_cm-1": 271, "symmetry": "A1u", "relative_intensity": null, "raman_active": false, "kinetic_energy": "O 100%", "motion": "bends SbO₆ groups"}, {"frequency_cm-1": 276, "symmetry": "A2u (∥ c)", "relative_intensity": 27, "raman_active": false, "kinetic_energy": "Na 81%, O 16%"}, {"frequency_cm-1": 284, "symmetry": "Eu (⊥ c)", "relative_intensity": 0, "raman_active": false, "kinetic_energy": "O 98%", "motion": "bends SbO₆ groups"}, {"frequency_cm-1": 301, "symmetry": "Eu (⊥ c)", "relative_intensity": 0, "raman_active": false, "kinetic_energy": "O 99%", "motion": "bends SbO₆ groups"}, {"frequency_cm-1": 334, "symmetry": "Eu (⊥ c)", "relative_intensity": 100, "raman_active": false, "kinetic_energy": "O 59%, Sb 37%", "motion": "bends SbO₆ groups"}, {"frequency_cm-1": 363, "symmetry": "Eg", "relative_intensity": null, "raman_active": true, "kinetic_energy": "O 100%", "motion": "bends SbO₆ groups"}, {"frequency_cm-1": 366, "symmetry": "A2u (∥ c)", "relative_intensity": 44, "raman_active": false, "kinetic_energy": "O 60%, Sb 35%", "motion": "bends SbO₆ groups"}, {"frequency_cm-1": 372, "symmetry": "A2g", "relative_intensity": null, "raman_active": false, "kinetic_energy": "O 98%", "motion": "bends SbO₆ groups"}, {"frequency_cm-1": 383, "symmetry": "Eg", "relative_intensity": null, "raman_active": true, "kinetic_energy": "O 100%", "motion": "bends SbO₆ groups"}, {"frequency_cm-1": 385, "symmetry": "Eu (⊥ c)", "relative_intensity": 24, "raman_active": false, "kinetic_energy": "O 73%, Sb 25%", "motion": "bends SbO₆ groups"}, {"frequency_cm-1": 409, "symmetry": "A1g", "relative_intensity": null, "raman_active": true, "kinetic_energy": "O 100%", "motion": "bends SbO₆ groups"}, {"frequency_cm-1": 412, "symmetry": "A1u", "relative_intensity": null, "raman_active": false, "kinetic_energy": "O 75%, Sb 24%", "motion": "bends SbO₆ groups"}, {"frequency_cm-1": 464, "symmetry": "Eg", "relative_intensity": null, "raman_active": true, "kinetic_energy": "O 100%", "motion": "stretches Sb–O antisymmetrically"}, {"frequency_cm-1": 503, "symmetry": "Eu (⊥ c)", "relative_intensity": 4, "raman_active": false, "kinetic_energy": "O 92%", "motion": "stretches Sb–O antisymmetrically"}, {"frequency_cm-1": 505, "symmetry": "Eg", "relative_intensity": null, "raman_active": true, "kinetic_energy": "O 99%", "motion": "stretches Sb–O antisymmetrically"}, {"frequency_cm-1": 513, "symmetry": "A2u (∥ c)", "relative_intensity": 32, "raman_active": false, "kinetic_energy": "O 93%", "motion": "stretches Sb–O antisymmetrically"}, {"frequency_cm-1": 531, "symmetry": "Eu (⊥ c)", "relative_intensity": 55, "raman_active": false, "kinetic_energy": "O 92%", "motion": "stretches Sb–O antisymmetrically"}, {"frequency_cm-1": 539, "symmetry": "A1u", "relative_intensity": null, "raman_active": false, "kinetic_energy": "O 94%", "motion": "stretches Sb–O antisymmetrically"}, {"frequency_cm-1": 606, "symmetry": "A2g", "relative_intensity": null, "raman_active": false, "kinetic_energy": "O 99%", "motion": "stretches Sb–O symmetrically"}, {"frequency_cm-1": 608, "symmetry": "A1g", "relative_intensity": null, "raman_active": true, "kinetic_energy": "O 100%", "motion": "stretches Sb–O symmetrically"}]}, "ground_state": {"method": "r²SCAN", "program": "dft", "energy_above_hull_meV_per_atom": 0, "magnetic_order": "none"}, "notes_on_the_results": {"notes": ["The Born charges, as means over directions and each element's atoms, are 1.03 for Na, 2.69 for Ba, 4.51 for Sb and −2.27 for O. A line's dipole needn't follow from the mean Born charges, since their principal values run from −2.91 to −1.81 for O."]}, "run_times": {"this_property": ["r²SCAN DFPT Γ-point phonons, permittivity and Born charges with their ground state (22 atoms, 32 k-points, further k-points of its own for the field's response): 69 s on 16 vCPUs (Intel Xeon)."]}}